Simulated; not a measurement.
{"formula": "Ti3CrAl2", "space_group": "Cmmm", "property": "relaxed structure and formation energy", "method": {"name": "r²SCAN", "program": "dft", "known_error": "On alloys and other crystals with few anions or none in our tests, it missed measured formation enthalpies by 0.05 eV per atom and volumes by 1.5% on average. Its competing phases and elements may have used one too. Put on one zero, their energies agreed within 0.13 meV per atom in nine of ten, but about one magnetic run in fifty ended in another state."}, "notes": ["A learned potential took the relaxation's first steps, and DFT finished it. No distortion of lower symmetry was looked for, except any that an order of spins or orbitals brings, so the crystal may be unstable against one.", "The hull is built from a list of measured and predicted phases of these elements, in the same method. Most of those were relaxed by a learned potential and then loosely by DFT, which in a few left the potential's cell as it was.", "In our tests the cohesive energies of 22 transition metals missed by 0.4 eV per atom on average, and a compound carries its elements' errors in proportion.", "The states at the Fermi level are averaged over about 0.1 eV.", "A label such as Ti1 counts that element's sites, in the structure's order.", "The formation energy is relative to ω-Ti (lower in r²SCAN than its usual form), antiferromagnetic bcc Cr and fcc Al.", "Our list of phases has no other structure of this formula, so none was compared.", "r²SCAN puts the magnetic metals Cr, Fe and Co too low in energy beside many of their compounds, so one that has been made can seem unstable, most of all where that element is among its competing phases. In our tests, the formation energies of CoSb, Co₂P, Zr₂Co, HfCo₂, FeGe, FeSi and Cr₃Si lay about 0.1 to 0.2 eV per atom above measured ones, but those of Pt's alloys with Cr or Fe (CrPt₃, FePt, FePt₃ and Fe₃Pt) lay about as far below."], "values": {"formation_energy_eV_per_atom": -0.287, "energy_above_hull_meV_per_atom": 45, "cohesive_energy_eV_per_atom": 4.41, "band_gap_eV": 0.0, "states_at_fermi_level_per_eV_per_atom": 0.28, "unenhanced_sommerfeld_coefficient_mJ_per_K2_per_mol_of_atoms": 0.67, "density_g_per_cm3": 4.54, "volume_Å3_per_atom": 15.22, "magnetic_order": "none", "dimensions_of_bonding": 3, "is_polar": false, "nearest_neighbours_Å": {"Ti–Cr": 2.62, "Ti–Al": 2.68}, "neighbours": {"Ti1": "2 Cr at 2.62 Å, 6 Al (2 at 2.68, 2 at 2.70 and 2 at 2.74 Å) and 6 Ti (1 at 3.01, 4 at 3.19 and 1 at 3.22 Å)", "Ti2": "3 Cr (1 at 2.62 and 2 at 2.64 Å), 5 Al at 2.71 to 2.84 Å and 6 Ti at 2.88 to 3.35 Å", "Cr": "8 Ti (4 at 2.62 and 4 at 2.64 Å) and 4 Al (2 at 3.08 and 2 at 3.11 Å)", "Al1": "8 Ti (4 at 2.68 and 4 at 2.71 Å), 4 Cr at 3.08 Å and 2 Al at 3.11 Å", "Al2": "8 Ti (4 at 2.74 and 4 at 2.84 Å) and 6 Al (4 at 3.10 and 2 at 3.11 Å)", "Al3": "8 Ti (2 at 2.70, 2 at 2.74 and 4 at 2.78 Å), 4 Al (2 at 3.10 and 2 at 3.19 Å) and 2 Cr at 3.11 Å"}, "shortest_distances_of_other_pairs_Å": {"Cr–Cr": 3.22}, "lowest_mixture_of_other_formulas": [{"formula": "Ti3Cr3Al2", "space_group": "R3m", "share_of_atoms": 0.444, "formation_energy_eV_per_atom": -0.266, "structure_is_from": "our own calculations"}, {"formula": "TiAl", "space_group": "P4/mmm", "share_of_atoms": 0.333, "formation_energy_eV_per_atom": -0.444, "structure_is_from": "the Materials Project"}, {"formula": "Ti3Al", "space_group": "P6_3/mmc", "share_of_atoms": 0.222, "formation_energy_eV_per_atom": -0.296, "structure_is_from": "the Materials Project"}], "energy_above_that_mixture_meV_per_atom": 45}, "structure": {"cell": {"a": 4.425, "b": 13.249, "c": 6.229}, "sites": [["Ti", "4k", 0, 0, 0.2414], ["Ti", "8n", 0, 0.3268, 0.2308], ["Cr", "4i", 0, 0.1615, 0], ["Al", "2b", 0.5, 0, 0], ["Al", "2c", 0.5, 0, 0.5], ["Al", "4j", 0, 0.1634, 0.5]], "relaxed_in": "r²SCAN", "before_relaxation": {"source": "a calculated one from the Alexandria database", "space_group": "Cmmm", "cell": {"a": 4.434, "b": 13.28, "c": 6.257}, "sites": [["Ti", "4k", 0, 0, 0.2417], ["Ti", "8n", 0, 0.3266, 0.2306], ["Cr", "4i", 0, 0.1617, 0], ["Al", "2b", 0.5, 0, 0], ["Al", "2c", 0.5, 0, 0.5], ["Al", "4j", 0, 0.1634, 0.5]]}}, "notes_on_the_results": {"notes": ["The relaxed crystal is itself among the listed phases, one from Alexandria.", "No lower state came from starting with parallel or opposed spins.", "It has no gap, as the valence and conduction bands overlap, by at least 0.27 eV."]}, "run_times": {"relaxation_and_ground_state": ["The learned potential PET-OMat, first guess at the structure, which DFT may not use (12 atoms): 10 s on 4 vCPUs (AMD EPYC).", "r²SCAN single point, 5 runs (12 atoms): from 14 s (324 k-points, light settings) to 16 s (480 k-points) on 4 vCPUs, summing to 76 s.", "r²SCAN single point, 12 runs (spin-polarised, light settings): from 10 s (12 atoms, 270 k-points) to 29 s (24 atoms, 96 k-points) on 16 vCPUs (AMD EPYC), summing to 4.2 min.", "r²SCAN relaxation, 3 runs: from 14 s (12 atoms, 192 k-points, 6 steps) to 82 s (24 atoms, 100 k-points, spin-polarised, 8 steps) on 16 vCPUs, summing to 2.7 min.", "r²SCAN single point, 2 runs (12 atoms, 192 k-points, spin-polarised, light settings): 51 s to 4.2 min each on 4 vCPUs (AMD EPYC).", "r²SCAN single point (24 atoms, 96 k-points, spin-polarised, light settings): 52 s on 16 vCPUs (AMD EPYC).", "r²SCAN single point with band energies, 4 runs (12 atoms, 270 k-points): from 16 s (bands at 25 k-points) to 33 s (bands at 214 k-points) on 4 vCPUs, summing to 1.7 min.", "Together these used 2.6 vCPU-hours."]}}